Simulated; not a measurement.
{"formula": "Mn2ScZrS6", "space_group": "R3", "property": "magnetic ground state among collinear orders", "method": {"name": "r²SCAN", "program": "dft", "known_error": "On metals of V to Ni other than oxides and halides in our tests, it told rightly whether a magnet has a net moment or is an antiferromagnet in 82 of 96, made strong magnets' net moments 14% too large on average, and gave moments to 13 of 22 that have no magnetic order. Its competing phases and elements may have used any of our builds. Put on one zero, their energies agreed within 0.13 meV per atom in nine of ten, but about one magnetic run in fifty ended in another state."}, "notes": ["The moments are spins alone, and a site's is that within a sphere whose radius is about 0.4 of its atom's shortest bond.", "A label such as Mn1 counts that element's sites, in the structure's order.", "The polarisation is averaged over about 0.1 eV.", "Without a U, r²SCAN can turn an insulating sulfide or selenide with moments into a metal, as r²SCAN did GaV₄S₈ in our tests, though most such metals had no gap in HSE06 either.", "r²SCAN can give a metal moments that are too large, or that the real one lacks, and can choose the wrong order."], "caution": "Some of these results are doubtful; see the notes after them.", "values": {"magnetic_order": "ferromagnetic", "kind_of_order_is_decided_in_this_method": true, "net_moment_μB_per_formula_unit": 9.0, "magnetisation_T": 0.52, "site_moments_μB": {"Mn1": 4.05, "Mn2": 4.07, "Sc": 0.05, "Zr": 0.07}, "spin_polarisation_at_fermi_level_percent": 100, "whole_band_gap_of_the_insulating_spin_eV": 1.72, "list_of_orders": [{"order": "parallel spins", "energy_meV_per_magnetic_atom": 0}, {"order": "spins opposed in 1/6 of the Mn1–Mn2 pairs at 4.67 Å and 1/3 of the Mn1–Mn1 pairs at 6.33 Å", "energy_meV_per_magnetic_atom": 8.9}, {"order": "spins opposed in half of the Mn1–Mn2 pairs at 4.67 Å and 2/3 of the Mn1–Mn1 pairs at 6.33 Å", "energy_meV_per_magnetic_atom": 34}, {"order": "spins opposed in all of the Mn1–Mn2 pairs at 4.67 Å and none of the Mn1–Mn1 pairs at 6.33 Å", "energy_meV_per_magnetic_atom": 112}]}, "structure": {"cell": {"a": 6.334, "c": 17.401}, "sites": [["Mn", "3a", 0, 0, 0], ["Mn", "3a", 0, 0, 0.4997], ["Sc", "3a", 0, 0, 0.1899], ["Zr", "3a", 0, 0, 0.689], ["S", "9b", 0.0149, 0.3626, 0.2592], ["S", "9b", 0.0088, 0.6919, 0.093]], "relaxed_in": "r²SCAN", "starting_structure": "a calculated one from the Alexandria database"}, "ground_state": {"method": "r²SCAN", "program": "dft", "energy_above_hull_meV_per_atom": 90}, "notes_on_the_results": {"notes": ["By their coarse meshes of k-points, the list's energies can be several meV off.", "This is the lowest state found from nine collinear starts. The list's distances and energies, per Mn, are from rougher runs with fewer k-points, on the structure relaxed from parallel spins. With the two compared states relaxed and with the full k-points, the best other state of short period (spins opposed in 1/3 of the Mn1–Mn2 pairs at 4.67 Å and 2/3 of Mn1–Mn1 at 6.33 Å) lies 11.9 meV per Mn higher. An order that turns over less often, as with two layers up and two down, or unevenly, as with one spin in four, lies closer to parallel spins, at +8.7 meV per Mn with the full k-points, but isn't counted as the best other state. The list leaves out further states, from +41 up.", "The best other state, which lay at +42 meV per Mn in the rougher runs, has relaxed into a structure that differs from the ground state's by a strain of up to 2.1% and shifts of up to 0.09 Å. A start with parallel spins that is relaxed from there reaches no clearly lower form.", "The Mn ions lie on a symmetry axis and, by a rough count from the net moment, may have their d level partly filled, and no run started from a Jahn–Teller distortion that alternates from ion to ion. So r²SCAN could have missed a gap that needs such a distortion, or an order of the orbitals or charges.", "It is a half-metal, with its gap in the minority spin."]}}